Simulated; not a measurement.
{"formula": "Ni2P", "space_group": "P-62m", "property": "shifts of the vibrations at Γ with pressure", "method": {"name": "harmonic modes at Γ, from force constants by perturbation theory in r²SCAN, in cells with 2% less and more volume, with the shape and atoms relaxed", "program": "The DFT code, with our own scripts for the modes and their slopes", "known_error": "In our only test on a metal, Sb, the slope was nearly twice the measured one, while in 14 insulators without moments, half of 62 measured slopes, all under 10 cm⁻¹ per GPa, were met within 0.4."}, "notes": ["A Grüneisen parameter is −d ln ν/d ln V, and a slope is that times the frequency over the bulk modulus, both at zero pressure and 0 K.", "In our tests, two codes' Grüneisen parameters differed by up to 0.15 for lines above 170 cm⁻¹, and mostly by up to 0.4 for those from 90 to 150, and none under 90 was compared. For a line near 90 cm⁻¹ that pressure softens fast, they were −5.9 and −4.4.", "In our tests on 20 non-magnetic metals in r²SCAN, 1.5 times the k-points along each axis changed the highest line's Grüneisen parameter by 3% or less in 18, and by 10 and 14% in the other two.", "The k-points can move a metal's low modes far: in our tests a denser mesh raised one by half in one metal, and made a large imaginary one real in another.", "The remaining notes are on the crystal's structure and ground state.", "A real form can lie above another if it is made at high pressure or temperature. DFT can also misrank two forms, as r²SCAN puts rutile above anatase, and hcp Co above bcc."], "caution": "Some of these results are doubtful; see the notes after them.", "structure": {"cell": {"a": 5.809, "c": 3.353}, "sites": [["Ni", "3f", 0.4009, 0, 0], ["Ni", "3g", 0.7412, 0, 0.5], ["P", "1a", 0, 0, 0], ["P", "2d", "1/3", "2/3", 0.5]], "relaxed_in": "r²SCAN", "starting_structure": "a measured one from the Crystallography Open Database"}, "values": {"highest_mode_slope_cm-1_per_GPa": 4.7, "highest_mode_gruneisen_parameter": 2.34, "least_gruneisen_parameter_of_modes_from_50_cm-1": 1.65, "modes": [{"frequency_cm-1": 85, "symmetry": "A2′", "allowed_in": "neither Raman nor infrared", "gruneisen_parameter": 5.3, "slope_cm-1_per_GPa": 2.2, "kinetic_energy_and_motion": "Ni 100%"}, {"frequency_cm-1": 105, "symmetry": "E′", "allowed_in": "Raman and infrared", "gruneisen_parameter": 4.8, "slope_cm-1_per_GPa": 2.4, "kinetic_energy_and_motion": "Ni 97%"}, {"frequency_cm-1": 148, "symmetry": "A1′", "allowed_in": "Raman", "gruneisen_parameter": 2.5, "slope_cm-1_per_GPa": 1.7, "kinetic_energy_and_motion": "Ni 100%"}, {"frequency_cm-1": 150, "symmetry": "E″", "allowed_in": "Raman", "gruneisen_parameter": 3.2, "slope_cm-1_per_GPa": 2.3, "kinetic_energy_and_motion": "Ni 100%"}, {"frequency_cm-1": 177, "symmetry": "A2″", "allowed_in": "infrared", "gruneisen_parameter": 2.05, "slope_cm-1_per_GPa": 1.8, "kinetic_energy_and_motion": "P 74%, Ni 26%"}, {"frequency_cm-1": 180, "symmetry": "E″", "allowed_in": "Raman", "gruneisen_parameter": 2.76, "slope_cm-1_per_GPa": 2.4, "kinetic_energy_and_motion": "Ni 100%"}, {"frequency_cm-1": 181, "symmetry": "E′", "allowed_in": "Raman and infrared", "gruneisen_parameter": 1.69, "slope_cm-1_per_GPa": 1.5, "kinetic_energy_and_motion": "Ni 79%, P 21%"}, {"frequency_cm-1": 186, "symmetry": "A1″", "allowed_in": "neither Raman nor infrared", "gruneisen_parameter": 3.37, "slope_cm-1_per_GPa": 3.0, "kinetic_energy_and_motion": "P 100%; stretches Ni–P"}, {"frequency_cm-1": 206, "symmetry": "E′", "allowed_in": "Raman and infrared", "gruneisen_parameter": 2.24, "slope_cm-1_per_GPa": 2.2, "kinetic_energy_and_motion": "Ni 94%"}, {"frequency_cm-1": 215, "symmetry": "A2″", "allowed_in": "infrared", "gruneisen_parameter": 3.22, "slope_cm-1_per_GPa": 3.3, "kinetic_energy_and_motion": "Ni 79%, P 21%; stretches Ni–P"}, {"frequency_cm-1": 230, "symmetry": "A2′", "allowed_in": "neither Raman nor infrared", "gruneisen_parameter": 1.65, "slope_cm-1_per_GPa": 1.8, "kinetic_energy_and_motion": "Ni 100%"}, {"frequency_cm-1": 285, "symmetry": "A1′", "allowed_in": "Raman", "gruneisen_parameter": 2.34, "slope_cm-1_per_GPa": 3.2, "kinetic_energy_and_motion": "Ni 100%"}, {"frequency_cm-1": 345, "symmetry": "E′", "allowed_in": "Raman and infrared", "gruneisen_parameter": 1.84, "slope_cm-1_per_GPa": 3.0, "kinetic_energy_and_motion": "P 81%, Ni 19%; stretches Ni–P"}, {"frequency_cm-1": 377, "symmetry": "E′", "allowed_in": "Raman and infrared", "gruneisen_parameter": 1.67, "slope_cm-1_per_GPa": 3.0, "kinetic_energy_and_motion": "P 88%; stretches Ni–P"}, {"frequency_cm-1": 409, "symmetry": "E′", "allowed_in": "Raman and infrared", "gruneisen_parameter": 1.73, "slope_cm-1_per_GPa": 3.4, "kinetic_energy_and_motion": "P 81%, Ni 19%; stretches Ni–P"}, {"frequency_cm-1": 416, "symmetry": "A2″", "allowed_in": "infrared", "gruneisen_parameter": 2.34, "slope_cm-1_per_GPa": 4.7, "kinetic_energy_and_motion": "P 84%, Ni 16%; stretches Ni–P"}], "bulk_modulus_GPa": 208, "percent_change_of_axes_for_1_percent_of_volume": {"a": 0.29, "c": 0.43}}, "ground_state": {"method": "r²SCAN", "program": "dft", "energy_above_hull_meV_per_atom": 33, "magnetic_order": "none"}, "notes_on_the_results": {"notes": ["If it's really a metal, free electrons largely hide the infrared lines.", "A separate calculation of its harmonic spectrum, by frozen waves, found no imaginary mode at its own wavevectors.", "The remaining notes are on the crystal's structure and ground state.", "The crystal lies 33 meV per atom above another structure of this formula, one from Alexandria in space group Fm-3m."]}, "run_times": {"this_property": ["r²SCAN relaxation in a fixed cell, 5 runs (9 atoms, 1,215 k-points): from 7 s (1 step) to 18 s (3 steps) on 16 vCPUs (AMD EPYC), summing to 59 s.", "r²SCAN DFPT Γ-point phonons with their ground state, 3 runs (9 atoms, 1,215 k-points): 20 to 21 min each on 16 vCPUs (AMD EPYC), summing to 61 min.", "Together these used 17 vCPU-hours."]}}